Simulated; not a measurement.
{"formula": "BaMn2As2", "space_group": "I4/mmm", "property": "the elastic constants, and the bulk, shear and Young's moduli, in a hybrid", "method": {"name": "small strains in a hybrid, starting from the crystal as relaxed in HSEsol", "program": "dft", "run_in": "HSEsol", "as_run": ["The DFT code strained the relaxed crystal in HSEsol. Its stresses aren't corrected for its coarse k-mesh, since we make no such correction for a magnetic insulator."], "in_general": "The crystal is strained slightly along each independent direction, in the hybrid that relaxed it and its own magnetic order. Each cell's atoms are relaxed on a coarse k-mesh, and r²SCAN's change of stress on a fine one corrects for that, except in a magnetic or correlated insulator, or where a strain nearly closes r²SCAN's gap. The moduli are Hill's means at 0 K. The DFT code relaxes the crystal and each strained cell's atoms, and gives the stresses. Our own scripts combine them and fit the constants."}, "notes": ["The DFT code strained the relaxed crystal in HSEsol. Its stresses aren't corrected for its coarse k-mesh, since we make no such correction for a magnetic insulator."], "structure": {"cell": {"a": 4.164, "c": 13.359}, "sites": [["Ba", "2a", 0, 0, 0], ["Mn", "4d", 0, 0.5, 0.25], ["As", "4e", 0, 0, 0.3623]], "relaxed_in": "HSEsol", "starting_structure": "a calculated one from the Materials Project"}, "values": {"bulk_modulus_in_GPa": 52, "shear_modulus_in_GPa": 31, "Young's_modulus_in_GPa": 77}, "notes_on_the_results": {"notes": ["Elastic constants in GPa (atoms relaxed under strains of about 1%, x along a and y in the plane of a and b): C₁₁ = 115, C₁₂ = 15.3, C₁₃ = 31.1, C₃₃ = 81.5, C₄₄ = 23.7, C₆₆ = 34.8.", "A polycrystal, by Hill's mean: bulk modulus 51.6 GPa, shear modulus 30.8 GPa, Young's modulus 77.1 GPa, Poisson's ratio 0.25."]}, "run_times": {"this_calculation": ["HSEsol relaxation in a fixed cell for the elastic constants, 5 runs (5 atoms, 64 k-points, spin-polarised): from 4.8 min (5 steps) to 62 min (4 steps) on 16 vCPUs, summing to 2.3 h."]}}